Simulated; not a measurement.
{"formula": "SrAuZn2In", "space_group": "I4mm", "property": "relaxed structure and formation energy", "method": {"name": "r²SCAN", "program": "dft", "known_error": "On alloys and other crystals with few anions or none in our tests, it missed measured formation enthalpies by 0.05 eV per atom and volumes by 1.5% on average. Its competing phases and elements may have used any of our builds. Put on one zero, their energies agreed within 0.13 meV per atom in nine of ten, but about one magnetic run in fifty ended in another state."}, "notes": ["The values with spin–orbit coupling rest on a further run, with no atom moved. All the others leave it out.", "The hull is built from a list of measured and predicted phases of these elements, in the same method. Most of those were relaxed by a learned potential and then loosely by DFT, which in a few left the potential's cell as it was.", "In our tests the cohesive energies of 22 transition metals missed by 0.4 eV per atom on average, and a compound carries its elements' errors in proportion.", "The states at the Fermi level are averaged over about 0.1 eV.", "The formation energy is relative to fcc Sr (ferromagnetic in r²SCAN, unlike the real metal; the moments lower that metal by about 8 meV per Sr atom), fcc Au, hcp Zn and tetragonal In.", "Our list of phases has no other structure of this formula, so none was compared."], "structure": {"cell": {"a": 4.542, "c": 11.024}, "sites": [["Sr", "2a", 0, 0, 0], ["Au", "2a", 0, 0, 0.3789], ["Zn", "4b", 0, 0.5, 0.2616], ["In", "2a", 0, 0, 0.6274]], "relaxed_in": "r²SCAN", "before_relaxation": {"source": "a calculated one from the Open Quantum Materials Database", "space_group": "I4mm", "cell": {"a": 4.456, "c": 11.786}, "sites": [["Sr", "2a", 0, 0, 0], ["Au", "2a", 0, 0, 0.3888], ["Zn", "4b", 0, 0.5, 0.2654], ["In", "2a", 0, 0, 0.6257]]}}, "values": {"formation_energy_eV_per_atom": -0.435, "energy_above_hull_meV_per_atom": 68, "cohesive_energy_eV_per_atom": 2.55, "band_gap_eV": 0.0, "states_at_fermi_level_per_eV_per_atom": 0.48, "unenhanced_sommerfeld_coefficient_mJ_per_K2_per_mol_of_atoms": 1.14, "density_g_per_cm3": 7.74, "volume_Å3_per_atom": 22.74, "magnetic_order": "none", "formation_energy_with_spin_orbit_eV_per_atom": -0.444, "band_gap_with_spin_orbit_eV": 0.0, "states_at_fermi_level_with_spin_orbit_per_eV_per_atom": 0.49, "dimensions_of_bonding": 3, "is_polar": true, "nearest_neighbours_Å": {"Au–Zn": 2.61, "Zn–In": 2.71, "Sr–Zn": 3.47}, "neighbours": {"Sr": "8 Zn (4 at 3.47 and 4 at 3.67 Å), 4 Au at 3.48 Å and 4 In at 3.51 Å", "Au": "4 Zn at 2.61 Å, 1 In at 2.74 Å and 4 Sr at 3.48 Å", "Zn": "2 Au at 2.61 Å, 2 In at 2.71 Å, 4 Zn at 3.21 Å and 4 Sr (2 at 3.47 and 2 at 3.67 Å)", "In": "4 Zn at 2.71 Å, 1 Au at 2.74 Å and 4 Sr at 3.51 Å"}, "lowest_mixture_of_other_formulas": [{"formula": "Sr4Zn51", "space_group": "R-3", "share_of_atoms": 0.41, "formation_energy_eV_per_atom": -0.219, "structure_is_from": "the Materials Project"}, {"formula": "SrAuIn", "space_group": "Pnma", "share_of_atoms": 0.361, "formation_energy_eV_per_atom": -0.745, "structure_is_from": "the Materials Project"}, {"formula": "Sr2Au3In4", "space_group": "P-62m", "share_of_atoms": 0.179, "formation_energy_eV_per_atom": -0.649, "structure_is_from": "the Materials Project"}, {"formula": "SrAu2Zn2", "space_group": "I4/mmm", "share_of_atoms": 0.05, "formation_energy_eV_per_atom": -0.558, "structure_is_from": "OQMD"}], "energy_above_that_mixture_meV_per_atom": 68}, "notes_on_the_results": {"notes": ["DFT reaches this structure both by itself and after a learned potential has taken the relaxation's first steps. No distortion of lower symmetry was looked for, except any that an order of spins or orbitals brings, so the crystal may be unstable against one.", "No lower state came from starting with parallel spins."]}, "run_times": {"relaxation_and_ground_state": ["The learned potential PET-MAD, first guess at the structure, which DFT may not use (5 atoms): 12 s on 4 vCPUs (AMD EPYC).", "r²SCAN single point, 6 runs (5 atoms): from 9 s (75 k-points, spin-polarised) to 23 s (864 k-points) on 4 vCPUs (Intel Xeon), summing to 86 s.", "r²SCAN relaxation, 3 runs (5 atoms): from 9 s (147 k-points, 2 steps) to 28 s (400 k-points, 6 steps) on 4 vCPUs (Intel Xeon), summing to 57 s.", "r²SCAN single point with band energies (5 atoms, 400 k-points, bands at 184 k-points): 28 s on 4 vCPUs (Intel Xeon).", "r²SCAN single point with density of states (5 atoms, 243 k-points, 1,944-point k-mesh for the density of states): 21 s on 4 vCPUs (Intel Xeon).", "r²SCAN+SOC single point with density of states (5 atoms, 243 k-points, 1,944-point k-mesh for the density of states): 24 s on 16 vCPUs (Intel Xeon).", "Together these used 20 vCPU-minutes."]}}